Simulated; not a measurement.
{"formula": "YInO3", "space_group": "P6_3cm", "property": "point defect", "of": {"defect": "Mg on In's site"}, "method": {"name": "HSE06 supercell at one k-point, with the atoms relaxed from where r²SCAN left them after a search in PBEsol, and corrected for its size, with r²SCAN's changes of energy in a larger supercell of 210 atoms", "program": "VASP 6.6.1, with our DFT code for the band gap and the permittivities, and pydefect 0.10.1 for the correction", "known_error": "Only two deep acceptors' levels were checked, which were 0.06 and 0.13 eV deeper than measured; it binds localised holes less deeply than our study in r²SCAN, by up to 2 eV in the widest gaps; those tests had no larger supercell and no relaxation in the hybrid."}, "notes": ["Charges from +3 to −1 were calculated, in a supercell of 90 atoms whose images lie 10.9 Å apart. There, at one mean-value k-point, away from Γ, VASP relaxed 27 defect structures with PBEsol, and then, with r²SCAN, the best at each charge that the defect held. A relaxation stops, often at its first step in the second functional, once it is predicted to gain under 4 meV more in the first or 8 meV in the second, and that gain is counted. One that runs out of steps may have up to 50 meV left. The size correction (after Kumagai and Oba) uses a static permittivity of 12.5 to 12.7 by axis.", "This Mg has no valence electron left to give once the defect's charge is −1, so at +1 the further holes are on the host's atoms. Only the nearest neighbours are listed, so longer bonds may be left out.", "The remaining notes are on the crystal's structure and ground state.", "The gap in r²SCAN is typically 20 to 30% too narrow, by our tests."], "caution": "Some of these results are doubtful; see the notes after them.", "values": {"host_band_gap_eV": 3.59, "stable_charges": [2, 1, -1], "transition_levels": [{"charges": "+2/+1", "above_valence_band_eV": 0.21, "below_conduction_band_eV": 3.38}, {"charges": "+1/-1", "above_valence_band_eV": 0.98, "below_conduction_band_eV": 2.61}]}, "structure": {"cell": {"a": 6.288, "c": 12.27}, "sites": [["Y", "2a", 0, 0, 0], ["Y", "4b", "1/3", "2/3", 0.0356], ["In", "6c", 0.3334, 0, 0.2702], ["O", "2a", 0, 0, 0.3022], ["O", "4b", "1/3", "2/3", 0.2422], ["O", "6c", 0.3059, 0, 0.0991], ["O", "6c", 0.3622, 0, 0.4397]], "relaxed_in": "r²SCAN", "starting_structure": "a measured one from the Crystallography Open Database"}, "ground_state": {"method": "r²SCAN", "program": "our DFT code", "energy_above_hull_meV_per_atom": 4, "magnetic_order": "none"}, "notes_on_the_results": {"notes": ["VASP then relaxed the perfect cell and five of the defect's structures in HSE06, on the same lattice. The perfect cell's atoms moved by up to 0.01 Å, which gained 0.01 eV, and the defect's structures were given the same moves beforehand. The valence-band top is the perfect cell's highest level, moved by r²SCAN's step from its k-point to the true top. The gap of 3.59 eV is HSE06's by our DFT code on r²SCAN's structure, plus the 0.02 eV by which relaxing widened it at the cell's k-point.", "With r²SCAN, VASP also relaxed the states that are stable or nearly so in a larger supercell, of 210 atoms whose images lie 13.8 Å apart, and corrected them likewise. That changed their energies by −0.02 eV at +1, −0.05 eV at 0 and −0.01 eV at −1. HSE06 wasn't run in that cell, and its energies at those charges are given the same changes.", "As the Fermi level rises through the gap, the defect's charge goes from +2 to +1, then −1. (+2/+1) lies 0.21 eV above the valence-band top and 3.38 eV below the conduction-band bottom. (+1/−1) lies 0.98 eV above the valence-band top and 2.61 eV below the conduction-band bottom. It takes more than one electron at once (negative U), and there the charge 0 lies 0.18 eV higher.", "Counting from the valence-band top, the study from r²SCAN's energies, in HSE06's gap of 3.57 eV on r²SCAN's structure, has (+1/0) unsettled at 0.60 eV; (0/−1) at 1.12 eV. That study's energy at a charge of 0 isn't plain r²SCAN's, whose self-interaction tends to spread a carrier. The trapped hole's energy is taken from its orbital, as calculated in the same structure without that carrier.", "At a charge of −1, it has 5 O at 2.06 to 2.10 Å, where In had 5 O at 2.08 to 2.13 Å. At a charge of +1, it has 5 O at 1.93 to 2.07 Å, where In had 5 O at 2.08 to 2.13 Å, and lies 0.3 Å off the site, and one O atom has moved 1.1 Å off its site, and two O have formed a bond of 1.48 Å. At a charge of +2, with one unpaired electron and 89% of the atoms' spin on two O, it has 5 O at 1.89 to 2.11 Å, where In had 5 O at 2.08 to 2.13 Å, and lies 0.5 Å off the site, and one O atom has moved 1.2 Å off its site, and two O have formed a bond of 1.33 Å.", "The defect's own relaxation in HSE06 gained 0.43 eV at +2, 0.01 eV at +1, 0.50 eV at 0 and 0.02 eV at −1. With self-interaction taken out, the study in r²SCAN traps a hole 1.12 eV from the valence-band top, at a charge of 0. Methods can differ by half an eV or more on such a carrier, even on one structure.", "The following capture's numbers are only for information, and aren't settled, since one of its two states isn't counted as stable. At a charge of 0 the defect can capture an electron from the conduction-band bottom, which frees 2.79 eV. The atoms then move, by 3.1 amu^½ Å in mass-weighted distance, and give 1.42 eV to phonons, so the emission peaks at 1.37 eV. Of that relaxation, 0.31 eV is the correction for the cell's size, mostly for the ions' polarisation beyond it. The motion and its forces are only those within the cell. By the forces that set off that motion, the phonons' mean energy is 47 meV, and so the Huang–Rhys factor is 30. That makes the band 0.61 eV wide at half its height in the cold, and 0.72 eV at 300 K. The two states' parabolas cross 0.33 eV up, which is the classical barrier to capture without light. Any error in HSE06's gap passes into these energies. This capture is at the level (0/−1), 0.80 eV above the valence-band top and 2.79 eV below the conduction-band bottom. That isn't among the levels above, since the state at a charge of 0 misses being stable by 0.18 eV where it comes nearest. In that state, with one unpaired electron and 79% of the atoms' spin on one O, it has 5 O at 1.98 to 2.13 Å, where In had 5 O at 2.08 to 2.13 Å.", "That near the valence-band top, and at so high a charge, (+2/+1) may not lie in the gap at all, given the error of the correction for the cell's size.", "HSE06 often makes so wide a gap too narrow, by a few tenths of an eV or, in the widest, by over 2 eV, so levels may lie further from one edge or both than is given, and one just inside the true gap may be missed.", "The remaining notes are on the crystal's structure and ground state.", "Learned potentials relaxed some other structures of this formula and put them higher, and DFT didn't calculate them, so one may still be lower."]}, "run_times": {"this_property": ["Our DFT code, r²SCAN single point (30 atoms, 32 k-points): 22 s on 4 vCPUs (Intel Xeon 6975P-C).", "Our DFT code, HSE06 single point with band energies (30 atoms, 32 k-points, bands at 3 k-points): 97 s on 16 vCPUs (AMD EPYC).", "Our DFT code, r²SCAN single point with band energies (30 atoms, 75 k-points, bands at 4 k-points): 42 s on 4 vCPUs (Intel Xeon Platinum 8488C).", "Our DFT code, r²SCAN DFPT Γ-point phonons, permittivity and Born charges with their ground state (30 atoms, 75 k-points, further k-points of its own for the field's response): 14 min on 4 vCPUs (Intel Xeon Platinum 8375C).", "pydefect, finite-size charge corrections, 42 runs: 2 to 5 s each on 4 vCPUs, summing to 1.8 min.", "Its runs, timed or not, include those on the perfect crystal, and the semilocal search for the defect's structures."]}}